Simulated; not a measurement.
{"formula": "BaAlGe", "space_group": "P-6m2", "property": "relaxed structure and formation energy", "method": {"name": "r²SCAN", "program": "dft", "known_error": "On alloys and other crystals with few anions or none in our tests, it missed measured formation enthalpies by 0.05 eV per atom and volumes by 1.5% on average."}, "notes": ["A learned potential took the relaxation's first steps, and DFT finished it. No distortion of lower symmetry was looked for, except any that an order of spins or orbitals brings, so the crystal may be unstable against one.", "The hull is built from a list of measured and predicted phases of these elements, in the same method. Most of those were relaxed by a learned potential and then loosely by DFT, which in a few left the potential's cell as it was.", "The states at the Fermi level are averaged over about 0.1 eV.", "The formation energy is relative to bcc Ba, fcc Al and diamond Ge."], "caution": "Some of these results are doubtful; see the notes after them.", "structure": {"cell": {"a": 4.352, "c": 5.207}, "sites": [["Ba", "1a", 0, 0, 0], ["Al", "1d", "1/3", "2/3", 0.5], ["Ge", "1f", "2/3", "1/3", 0.5]], "relaxed_in": "r²SCAN", "before_relaxation": {"source": "a calculated one from the Materials Project", "space_group": "P-6m2", "cell": {"a": 4.353, "c": 5.228}, "sites": [["Ba", "1a", 0, 0, 0], ["Al", "1d", "1/3", "2/3", 0.5], ["Ge", "1f", "2/3", "1/3", 0.5]]}}, "values": {"formation_energy_eV_per_atom": -0.572, "energy_above_hull_meV_per_atom": 0, "cohesive_energy_eV_per_atom": 3.74, "band_gap_eV": 0.0, "states_at_fermi_level_per_eV_per_atom": 0.46, "unenhanced_sommerfeld_coefficient_mJ_per_K2_per_mol_of_atoms": 1.09, "density_g_per_cm3": 4.61, "volume_Å3_per_atom": 28.47, "magnetic_order": "none", "dimensions_of_bonding": 3, "is_polar": false, "nearest_neighbours_Å": {"Al–Ge": 2.51, "Ba–Al": 3.62}, "neighbours": {"Ba": "6 Al at 3.62 Å, 6 Ge at 3.62 Å and 6 Ba at 4.35 Å", "Al": "3 Ge at 2.51 Å and 6 Ba at 3.62 Å", "Ge": "3 Al at 2.51 Å and 6 Ba at 3.62 Å"}, "lowest_mixture_of_other_formulas": [{"formula": "Ba3Al2Ge4", "space_group": "C2/m", "share_of_atoms": 0.6, "formation_energy_eV_per_atom": -0.611, "structure_is_by_analogy": true}, {"formula": "Ba3Al2Ge2", "space_group": "Immm", "share_of_atoms": 0.233, "formation_energy_eV_per_atom": -0.586, "structure_is_from": "the Materials Project"}, {"formula": "BaAl4", "space_group": "I4/mmm", "share_of_atoms": 0.167, "formation_energy_eV_per_atom": -0.28, "structure_is_from": "the Materials Project"}], "energy_above_that_mixture_meV_per_atom": -22}, "measured": ["The measured superconducting critical temperature is 6.3 K, by magnetic susceptibility, on a pressed powder (Kranak, thesis, 2011)."], "notes_on_the_results": {"notes": ["Another structure of this formula, one built by analogy with a form of BaGaGe, in space group P6_3/mmc, lies 2 meV per atom below the crystal, which counts as a tie, and has nearly the same volume.", "The relaxed crystal is itself among the listed phases, one from the Materials Project, and the Materials Project or the COD lists a sample in its space group.", "No lower state came from starting with parallel or opposed spins."]}, "run_times": {"relaxation_and_ground_state": ["r²SCAN single point, 8 runs: from 5 s (3 atoms, 448 k-points, light settings) to 42 s (6 atoms, 256 k-points, spin-polarised, light settings) on 4 vCPUs (Intel Xeon), summing to 2.6 min.", "r²SCAN relaxation (3 atoms, 567 k-points, spin-polarised, 3 steps): 63 s on 4 vCPUs (Intel Xeon).", "r²SCAN relaxation (3 atoms, 2,925 k-points, 3 steps): 7 s on 16 vCPUs (AMD EPYC).", "r²SCAN single point with band energies (3 atoms, 648 k-points, bands at 209 k-points): 17 s on 4 vCPUs (Intel Xeon).", "Together these used 18 vCPU-minutes."]}}